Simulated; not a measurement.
{"formula": "La6Sb2AsTe3", "space_group": "C2/m", "property": "orbital make-up of the electronic states", "method": {"name": "r²SCAN+rVV10, with Löwdin's projections of the states", "program": "our DFT code", "known_error": "In our tests on 61 crystals, our DFT code and VASP agreed within 0.05 eV on a centre and 1 point on a share nine times in ten, but another choice of orbitals often changes a share by 10 to 60% of itself, and typically moves a centre by 0.1 eV, or by 0.3 for an early metal's d and 0.7 for a metal's p."}, "notes": ["Our DFT code projects the states on free atoms' orbitals, made orthogonal by Löwdin's method, and our own script averages over energy, so counts and shares are approximate.", "A shell's centre is the mean energy of the middle 80% of its filled states, over all its element's atoms, and its marks are the means around their 10% and 90% points. Its count includes its share of the bonds, so a formally empty shell has one too.", "Energies are from the Fermi level, and states are counted down to −12 eV, or −17 for La 5d, Sb 5s, Sb 5p, As 4s, As 4p, Te 5s and Te 5p. A shell may have gaps between its marks, so its centre is a mean and needn't be a level. Weight in a distant band can pull a mark far out, and the centre too.", "Densities of states are of both spins, and are converged to about 5%, except beside narrow peaks and in dips. Those at the Fermi level are averaged over about 0.1 eV, so beside a steep edge they take in its tail.", "The rest of the states lies in shells that aren't named, such as most elements' outer s, or in no orbital, as between the atoms. Most metals' empty p shells aren't projected on, so their neighbours' counts and shares take in part of that weight.", "The d shell of La is wide enough to take in part of the neighbours' states, so its weight in the filled states and at the Fermi level can be too high.", "The f shell of La is empty in the free atom, so its count is mixed in from other states, and its weight in the filled states and at the Fermi level depends much on the projection.", "These states are calculated without spin–orbit coupling, which would split Sb 5p and Te 5p."], "structure": {"cell": {"a": 19.877, "b": 4.542, "c": 9.137, "beta": 103.63}, "sites": [["La", "4i", 0.158, 0, 0.0833], ["La", "4i", 0.1679, 0, 0.5788], ["La", "4i", 0.4995, 0, 0.7702], ["Sb", "4i", 0.334, 0, 0.6674], ["As", "2a", 0, 0, 0], ["Te", "2c", 0, 0, 0.5], ["Te", "4i", 0.3308, 0, 0.1655]], "relaxed_in": "r²SCAN+rVV10", "starting_structure": "a calculated one from the Alexandria database"}, "values": {"filled_shells": {"La 5d": {"electrons_per_atom": 2.1, "centre_eV": null, "lower_mark_eV": null, "upper_mark_eV": -0.4}, "La 4f": {"electrons_per_atom": 0.2, "centre_eV": -2.11, "lower_mark_eV": -4.5, "upper_mark_eV": -0.2}, "Sb 5s": {"electrons_per_atom": 1.5, "centre_eV": -9.27, "lower_mark_eV": -9.4, "upper_mark_eV": -9.1}, "Sb 5p": {"electrons_per_atom": 3.7, "centre_eV": -2.41, "lower_mark_eV": -3.4, "upper_mark_eV": -1.9}, "As 4s": {"electrons_per_atom": 1.5, "centre_eV": -10.62, "lower_mark_eV": -10.7, "upper_mark_eV": -10.6}, "As 4p": {"electrons_per_atom": 3.8, "centre_eV": -2.65, "lower_mark_eV": -3.4, "upper_mark_eV": -2.2}, "Te 5s": {"electrons_per_atom": 1.6, "centre_eV": -12.01, "lower_mark_eV": -12.1, "upper_mark_eV": -11.8}, "Te 5p": {"electrons_per_atom": 4.4, "centre_eV": -3.76, "lower_mark_eV": -4.5, "upper_mark_eV": -2.6}}, "states_at_the_fermi_level_per_eV_per_atom": 0.43, "mean_states_per_eV_per_atom_in_ranges_from_the_fermi_level": {"−1.5 to 0 eV": 0.17, "−0.3 to 0 eV": 0.39, "0 to 0.3 eV": 0.44, "0 to 1.5 eV": 1.36}, "shares_at_the_fermi_level_percent": {"La 5d": 75, "La 4f": 12, "Te 5p": 4, "Sb 5p": 3, "As 4p": 1, "the rest": 4}, "states_at_the_fermi_level_per_eV_per_atom_of_its_element": {"La 5d": 0.65, "La 4f": 0.11, "Sb 5s": 0.002, "Sb 5p": 0.079, "As 4s": 0.002, "As 4p": 0.048, "Te 5s": 0.002, "Te 5p": 0.067}}, "ground_state": {"method": "r²SCAN+rVV10", "program": "our DFT code", "energy_above_hull_meV_per_atom": 7, "magnetic_order": "none"}, "notes_on_the_results": {"notes": ["Part of La 5d lies far down, among the s bands, which pull its lower mark down to −7.9 eV, and can pull its centre too, which comes out at −2.90 eV, so neither is given as a value.", "Within 1.5 eV of the Fermi level the density of states, per eV and atom and averaged over about 0.1 eV, is highest (7.55) at the upper end of that range. Unaveraged, it is under 0.002, as in a gap or a very light band, from about −1.42 to −1.17 eV."]}, "run_times": {"this_property": ["Our DFT code, r²SCAN+rVV10 single point with density of states (12 atoms, 256 k-points, 1,800-point k-mesh for the density of states): 2.4 min on 16 vCPUs (AMD EPYC)."]}}